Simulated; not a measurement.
{"what": "The least recoil energy that knocks Br off a surface, as in sputtering and in the ion step of plasma atomic layer etching", "surface": "bare Cu(111), then modified (added Br: 9 in the cell, or 13.7 per nm²)", "kick": "It's given to the Br atom, along the outward normal.", "series": "Other records change the material, its ending, the modifier, its coverage, the kicked atoms or the angle.", "method": "Born–Oppenheimer molecular dynamics in plane-wave PAW DFT, with r²SCAN in VASP, a cutoff of 400 eV and no dipole correction. It has a shifted 2×2 mesh, Gaussian smearing of 0.2 eV, whose free energy it follows, and the PAW files Br and Cu.", "search": "The kicked atoms are given one common velocity, and the rest start still, at 0 K. Velocity Verlet moves them on VASP's forces, with no thermostat and a time step that keeps each move under about 0.1 Å. As bonds stretch, the electrons are solved again from spin-polarised starts, and a lower state is taken. A trial near the threshold then goes back to about where that state became the lower. The energy that it still gains is added to the outward motion of the kicked atoms and their ligands. A trial ends once the leading atom has turned back, or has come clear, with whatever it carries, by 2.5 Å more than the covalent radii's sum and at least 4 Å, or by 0.8 Å less once it's over the whole slab and pulled by under 0.2 eV/Å. One that does neither in 1.6 ps or 700 steps, or that nears the slab's next image, counts as not leaving. One that is clear counts as leaving if it has energy to spare. That is its kinetic energy along the normal, less the binding that remains and the numerical drift of the total energy, of which a hot molecule, or one with atoms that weren't kicked, is charged only its rise's share. The binding comes from the slab and the fragment calculated apart, each neutral and as it stands. Kicks are tried until one that takes it off and one that doesn't lie within 6%. That assumes that a stronger kick never does less, which can fail where the atom runs into others or can take them with it. Where that seemed likely, a weaker kick was tried too.", "limits": "This is one site and one direction, and counts only the first flight. What leaves is taken to be neutral, and the electrons stay in their lowest state that was found. Their total spin is free to change, which a real flight may be too quick for, and would then cost more. There are no vibrations, which would spread the threshold, and no spin–orbit coupling, which would lower it for a heavy open-shell atom. It isn't the ion energy at which sputtering begins, since an ion passes on only part of its energy, and that has to be turned outwards.", "check_against_measurements": "Three thresholds in r²SCAN were checked against electron-beam damage. A threshold's largest part is the energy to free an atom, which was checked by 24 elements' cohesive energies, without zero-point or spin–orbit terms. In r²SCAN those are a mean of 0.36 eV (6%) off, and the differences between elements 0.51 eV (25%), of which 94% have the right sign. The three thresholds meet the marks that were set beforehand, but those differences miss theirs, of 20%, so a comparison between elemental solids is rough. Its bonds to other elements weren't checked.", "slab": "Cu₆₀Br₉, over 66 Å². The slab was cut from the bulk crystal, with 5 atomic layers. The lowest 2 are held at the bulk's places. The modified layer is the lowest, in r²SCAN+rVV10 in our DFT code, of those that learned potentials proposed after 9,003 trial structures. A plasma leaves a layer that is less ordered, and often thicker. Its lattice is r²SCAN+rVV10's, from our DFT code. Its free atoms were relaxed in r²SCAN in VASP, to a largest force of 0.04 eV/Å.", "threshold_in_r²SCAN": {"eV": 5.96, "between_eV": [5.93, 6.256], "found": "where the spare energy vanishes, by interpolation", "the_Br_leaves_just_above_it_as": "Br", "ratio_to_the_frozen_removal_energy": 1.88, "note": "After a kick of 5.93 eV, Br comes clear, but too slowly along the normal to get away. It then still has 0.6 eV of sideways motion, and wasn't followed further, so it might bounce off, and a kick under this threshold remove it in the end."}, "the_kicked_atoms": {"about": "In r²SCAN, before the kick. Bonds are judged by distance, up to 1.25 times the covalent radii's sum, but none is counted between a compound's cations, and only one for an H on a non-metal. Bader's charges scatter by about 0.1 e between like atoms.", "kicked_mass_Da": 79.9, "depth_of_the_Br_under_the_highest_atom_Å": 0.0, "bonds_to_the_rest_Å": {"Br–Cu": [2.35, 2.36]}, "Bader_charges_e": {"the_kicked_Br": -0.43, "mean_of_the_atoms_that_hold_it": {"Cu": 0.59}}}, "frozen_removal_energy": {"about": "The energy to take the kicked atoms far away with every atom frozen, theirs and the slab's, as single points on the r²SCAN structure. The slab and the free atoms are each neutral, and each the lowest that a few starting spins led to. The other methods start from r²SCAN's electronic states, and only rVV10 has long-range dispersion. Nothing relaxes, so it's more than a desorption energy.", "eV": {"r²SCAN": 3.17, "r²SCAN+rVV10": 3.35, "PBEsol": 3.36, "RPBE": 2.58}, "the_methods": "agree that it costs energy", "spread_eV": 0.78, "spread_%_of_r²SCAN's": 24.6, "moments_in_r²SCAN_μB": {"free Br": 1, "the slab that is left": 0.01}}, "trials_in_r²SCAN": [{"kick_eV": 4.744, "outcome": "the Br turned back", "after_fs": 1036, "steps_calculated": 197, "highest_rise_Å": 4.29, "gained_by_changes_of_spin_state_eV": 0.07, "drift_of_the_total_energy_%_of_the_kick": 4.3}, {"kick_eV": 5.93, "outcome": "Br comes clear, but would fall back", "after_fs": 302, "steps_calculated": 85, "highest_rise_Å": 6.16, "kinetic_energy_along_the_normal_eV": 0.35, "spare_eV": -0.09, "drift_of_the_total_energy_%_of_the_kick": -2.4}, {"kick_eV": 6.256, "outcome": "Br leaves", "after_fs": 223, "steps_calculated": 70, "highest_rise_Å": 5.81, "kinetic_energy_along_the_normal_eV": 1.3, "binding_that_remains_eV": 0.5, "spare_eV": 0.9, "drift_of_the_total_energy_%_of_the_kick": -1.7}], "the_slowest_flight_that_left": {"about": "In r²SCAN, after the kick of 6.256 eV. The rise, the kinetic energy and the pull are along the normal, for the centre of mass of the kicked atoms with any ligands that hung on them, less any that have broken away. Their moment is that within the PAW spheres, which hold only part of it.", "columns": ["fs", "rise_Å", "kinetic_energy_eV", "the_cell's_potential_energy_eV", "pull_back_eV_per_Å", "moment_μB"], "rows": [[14.49, 0.56, 6.12, 0.12, 0.55, 0.0], [26.31, 1.01, 5.75, 0.45, 1.09, 0.0], [41.11, 1.54, 5.03, 1.03, 1.53, 0.01], [56.97, 2.07, 4.19, 1.63, 1.58, 0.0], [71.19, 2.51, 3.54, 2.05, 1.43, 0.2], [89.6, 3.02, 2.89, 2.42, 1.14, 0.25], [109.51, 3.52, 2.38, 2.68, 0.82, 0.31], [130.81, 4.01, 2.01, 2.9, 0.69, 0.35], [157.28, 4.57, 1.71, 3.15, 0.48, 0.37], [181.17, 5.04, 1.51, 3.36, 0.36, 0.39], [210.31, 5.58, 1.35, 3.56, 0.25, 0.41]], "hardest_pull_eV_per_Å": 1.61, "at_a_rise_of_Å": 1.99, "as_Br_comes_clear": {"angle_from_the_normal_deg": 32, "kinetic_energy_of_its_sideways_motion_eV": 0.5, "kinetic_energy_of_the_slab_eV": 0.75, "largest_move_of_an_atom_of_the_slab_Å": 1.54}}, "least_energy_of_a_particle_that_could_give_the_kick": {"about": "By the kinematics of one elastic head-on collision, from the r²SCAN threshold. They hold only for one direct hit from behind the atom, as by an electron that has crossed a thin foil, and aren't thresholds for a plasma's ions.", "an_ion_eV": {"He": 32.8, "Ne": 9.25, "Ar": 6.7, "Kr": 5.96, "Xe": 6.33}, "an_electron_keV": 184.0}, "tests_of_the_method": {"The frozen removal energy in r²SCAN on a shifted 4×4 mesh": {"eV": 3.17, "difference_eV": 0.0, "difference_%": -0.1}}, "structure": {"about": "In Å, with atoms counted from 0.", "cell": [[8.721, 0.0, 0.0], [-4.36, 7.553, 0.0], [0.0, 0.0, 27.3]], "symbols": ["Cu", "Cu", "Cu", "Cu", "Cu", "Cu", "Cu", "Cu", "Cu", "Cu", "Cu", "Cu", "Cu", "Cu", "Cu", "Cu", "Cu", "Cu", "Cu", "Cu", "Cu", "Cu", "Cu", "Cu", "Cu", "Cu", "Cu", "Cu", "Cu", "Cu", "Cu", "Cu", "Cu", "Cu", "Cu", "Cu", "Cu", "Cu", "Cu", "Cu", "Cu", "Cu", "Cu", "Cu", "Cu", "Cu", "Cu", "Cu", "Cu", "Cu", "Cu", "Cu", "Cu", "Cu", "Cu", "Cu", "Cu", "Cu", "Cu", "Cu", "Br", "Br", "Br", "Br", "Br", "Br", "Br", "Br", "Br"], "positions": [[-1.454, 2.518, 2.0], [-1.454, 5.035, 2.0], [-3.634, 6.294, 2.0], [0.727, 1.259, 2.0], [0.727, 3.776, 2.0], [2.907, 0.0, 2.0], [2.907, 2.518, 2.0], [2.907, 5.035, 2.0], [0.727, 6.294, 2.0], [5.087, 1.259, 2.0], [5.087, 3.776, 2.0], [7.267, 0.0, 2.0], [-0.727, 1.259, 4.056], [-0.727, 3.776, 4.056], [-2.907, 5.035, 4.056], [1.454, 0.0, 4.056], [1.454, 2.518, 4.056], [-0.727, 6.294, 4.056], [3.634, 1.259, 4.056], [3.634, 3.776, 4.056], [1.454, 5.035, 4.056], [5.814, 0.0, 4.056], [5.814, 2.518, 4.056], [3.634, 6.294, 4.056], [-0.001, -0.002, 6.122], [-0.002, 2.515, 6.132], [-2.182, 3.772, 6.134], [-2.186, 6.294, 6.14], [2.177, 1.254, 6.116], [-0.001, 5.035, 6.126], [4.362, -0.003, 6.133], [4.364, 2.516, 6.128], [2.184, 3.771, 6.133], [2.177, 6.293, 6.139], [6.536, 1.253, 6.12], [4.358, 5.034, 6.113], [-3.641, 6.289, 8.203], [0.72, 1.256, 8.207], [-1.466, 2.506, 8.171], [-1.471, 5.028, 8.175], [2.907, -0.002, 8.197], [0.736, 3.756, 8.159], [0.727, 6.296, 8.182], [5.081, 1.243, 8.218], [2.902, 2.512, 8.186], [2.912, 5.029, 8.195], [7.268, -0.005, 8.196], [5.083, 3.777, 8.213], [-2.896, 5.022, 10.246], [1.431, 0.066, 10.227], [-0.748, 1.267, 10.231], [-1.678, 0.706, 14.044], [-3.787, 5.866, 15.233], [1.402, 2.574, 10.235], [-3.685, 3.394, 15.271], [5.769, -0.044, 10.242], [3.617, 1.259, 10.229], [3.663, 3.797, 10.231], [3.639, 6.286, 10.245], [5.813, 2.503, 10.238], [-1.46, 2.533, 12.187], [1.72, -1.189, 12.198], [-1.741, 4.705, 15.432], [-3.757, 1.085, 15.064], [2.868, 2.613, 12.187], [2.269, 6.493, 12.268], [-4.0, 8.182, 15.181], [0.018, 4.923, 10.263], [-5.738, 4.537, 15.419]], "held_atoms": [0, 1, 2, 3, 4, 5, 6, 7, 8, 9, 10, 11, 12, 13, 14, 15, 16, 17, 18, 19, 20, 21, 22, 23], "kicked_atoms": [62], "direction_of_the_kick": [0, 0, 1], "moves_of_over_0.2_Å_by_the_end_of_the_trial_at_6.256_eV": {"Cu 51": [0.27, -0.07, 0.06], "Cu 52": [-0.16, 0.34, 1.29], "Cu 54": [0.02, -0.25, 1.52], "Br 62": [-1.85, -0.17, 5.81], "Br 63": [0.38, 0.24, 0.22], "Br 66": [0.34, -0.02, 0.08], "Br 68": [0.78, -0.06, 0.06]}}, "run_times": ["r²SCAN relaxation in VASP, 2 runs (69 atoms): 2,027 to 3,870 s each on 32 vCPUs (AMD EPYC).", "single point in VASP (r²SCAN), 6 runs (68 to 69 atoms): 914 to 3,614 s each on 32 vCPUs (AMD EPYC, Intel Xeon).", "single points of a free atom or molecule in VASP, in several spin states (r²SCAN) (1 atoms): 54 s on 16 vCPUs (AMD EPYC).", "a leg of a r²SCAN trajectory in VASP, 20 runs (69 atoms): 2,905 to 17,293 s each on 32 vCPUs (AMD EPYC, Intel Xeon).", "single points in VASP (r²SCAN, r²SCAN+rVV10, PBEsol, RPBE), 2 runs (68 to 69 atoms): 570 to 979 s each on 32 vCPUs (AMD EPYC).", "single points of a free atom or molecule in VASP, in several spin states (r²SCAN, r²SCAN+rVV10, PBEsol, RPBE) (1 atoms): 83 s on 16 vCPUs (AMD EPYC).", "r²SCAN single point in VASP, with Bader's charges by critic2 (69 atoms): 1,331 s on 32 vCPUs (Intel Xeon)."]}